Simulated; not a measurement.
{"material": "amorphous SiO₂/largely crystalline HfO₂ with an oxide layer of 50% Sn and 50% Sr", "family": "dipole layers between amorphous silica and largely crystalline hafnia", "design": {"dopant": "Sr", "codopant": "Sn", "share": 50}, "added_cations_1e14_per_cm2": {"Sn": 3.63, "Sr": 3.63}, "method": "Learned potentials made this structure. NEP89 quenched the two films, and PET-MAD relaxed them, and then, with every mass set to 25 u, melted the middle of the stack at 5000 K, held it at 3200 K for 4.5 ps, cooled it to 1400 K in 9 ps and then to 100 K, and relaxed it. r²SCAN at 500 eV (PAW, Γ point, dipole correction) then relaxed it for up to 12 steps, towards 0.12 eV/Å. Atoms tagged 0 stayed where the potentials put them, and those tagged 2 moved as one body. The undoped stacks' and crystalline oxides' values were calculated beforehand in the DFT code, with the same PAW files. A threshold shift is the vacuum step of a blank, which is the same stack with a layer of HfO₂, less this stack's.", "check_against_measurements": "This method missed its check: for six elements, differences between mean shifts were 0.32 V off, where 0.25 was allowed and predicting no change gives 0.44. That supports a large change's direction, and not its size. The other quantities are unchecked. No measured shift was compared for Sn. Measured with Sr alone, in other stacks: the most negative of five caps of unknown dose (Kirsch et al., Applied Physics Letters, 2008), whose shifts were 0.25 to 0.6 V in size (Sivasubramani et al., VLSI Symposium 2007).", "limits": "There is no silicon channel, gate metal or fixed charge, and the layer was put at the interface by hand. The potentials have no explicit long-range electrostatics. PET-MAD's energies favour large dipoles more than r²SCAN's do, so it probably exaggerates differences between layers. The slab's free faces can set its gap. The melt's height is fixed by an assumed volume for each oxide, which the added thickness mostly repeats.", "note": "This is one small glass. Its step scatters from glass to glass by 0.6 to 1.2 V, depending on the layer, so only the mean of many is a prediction. A state's shares are as the DFT code divides it among the atoms, and another division would give other shares.", "zero_of_the_shifts": "The blank only adds HfO₂ to HfO₂, which should shift nothing, yet its vacuum step lies 0.26 ± 0.05 V from that of the stack with no layer, for an unknown cause. So the zero of these shifts is unsure by about that much, and those from the blank were mostly more negative than the measured ones.", "threshold_shift_of_all_cells_V": {"mean": -0.624, "standard_error": 0.077, "cells": 123, "mean_from_the_stack_with_no_layer": -0.378}, "r2SCAN": {"vacuum_step_hafnia_less_silica_eV": -0.104, "slab_gap_eV": 3.508, "highest_filled_state_shares": {"Si": 0.0, "O": 0.95, "Hf": 0.05, "Sn": 0.0, "Sr": 0.0}, "lowest_empty_state_shares": {"Si": 0.06, "O": 0.62, "Hf": 0.04, "Sn": 0.26, "Sr": 0.02}, "threshold_shift_V": -1.162, "largest_force_left_eV_per_angstrom": 0.068, "dopants": {"Sn": {"effective_coordination_number": 5.26, "oxygen_bond_angstrom": 2.052, "share_of_its_oxygens_on_Si": 0.41, "share_of_its_oxygens_on_Hf": 0.53}, "Sr": {"effective_coordination_number": 5.83, "oxygen_bond_angstrom": 2.582, "share_of_its_oxygens_on_Si": 0.27, "share_of_its_oxygens_on_Hf": 0.77}}, "Si_O_Si_bridges": 41, "oxygens_on_one_Si": 14, "O_O_bonds": 0}, "structure_from_the_learned_potentials": {"cell_angstrom": [10.5, 10.5, 29.0], "elements": "Si O Si O O O O O O Si O O Si O O O Si O O O Si O O O Si O O O O O Si O Si Si Si Si Si Si O O O O O Si Si O O O Si O O Si O Si Si O O Si O Si O O O O Si O O O O O Si O O O O Hf O O O O Hf O O Hf O Hf Hf O O O O O Hf O Hf O Hf O Hf Hf Hf O Hf O Hf O Hf O Hf O O Hf O O Hf O Hf O O O O O O Hf Hf Hf Hf O O O O Hf O O O O O O O O O Hf O O Sn O O O O Sn O Sr Sn Sr Sr Sr O Sn O O O O O O", "tags": "11010110011110111000000011111010111100011100100100101001100110111001000112222112122212121111211211121212221122211211221112111221122222221111221211111111111111111111", "positions_angstrom": [[0.268, 2.813, 15.22], [5.387, 0.836, 11.711], [9.562, 9.841, 6.476], [10.225, 7.99, 11.64], [8.583, 8.67, 5.868], [0.68, 3.106, 16.78], [10.015, 2.822, 11.672], [3.155, 3.699, 8.031], [9.185, 4.072, 5.771], [5.181, 4.765, 13.144], [4.001, 10.146, 10.008], [0.335, 6.695, 14.002], [7.812, 8.379, 9.616], [2.905, 9.26, 7.764], [3.586, 7.727, 10.055], [6.322, 2.939, 10.306], [2.905, 9.081, 9.411], [1.441, 1.63, 7.467], [7.373, 2.01, 5.951], [2.531, 6.176, 7.481], [7.741, 3.559, 6.402], [5.068, 5.57, 7.761], [2.299, 7.861, 5.54], [6.284, 1.317, 8.222], [8.004, 7.485, 17.144], [1.212, 3.189, 9.775], [9.248, 9.133, 9.539], [6.53, 4.904, 13.989], [2.01, 9.524, 13.099], [8.574, 0.166, 7.493], [5.266, 9.862, 10.999], [7.752, 3.458, 8.058], [3.684, 6.426, 11.091], [7.219, 2.358, 9.099], [6.234, 2.222, 11.76], [9.083, 1.565, 11.315], [7.122, 0.737, 6.966], [2.515, 6.272, 5.863], [0.587, 4.054, 7.487], [8.718, 8.937, 17.16], [7.729, 1.769, 12.249], [3.375, 5.32, 9.932], [2.121, 0.061, 5.563], [1.067, 1.28, 5.898], [9.303, 6.574, 11.531], [4.037, 5.784, 5.387], [10.129, 0.573, 5.564], [1.397, 9.349, 10.007], [3.575, 5.255, 8.315], [0.416, 9.106, 6.988], [10.225, 5.353, 10.901], [7.108, 8.424, 6.567], [8.553, 6.192, 12.887], [5.492, 5.781, 6.2], [1.964, 9.177, 6.438], [6.658, 9.339, 10.32], [2.777, 6.829, 12.406], [1.657, 3.068, 8.203], [7.347, 8.009, 8.126], [0.544, 3.931, 11.079], [8.092, 7.042, 10.494], [6.373, 9.893, 6.408], [1.729, 4.157, 12.166], [5.252, 3.172, 12.628], [10.402, 9.308, 10.667], [0.985, 2.749, 5.189], [1.237, 5.369, 5.315], [8.509, 1.655, 9.795], [6.233, 7.219, 5.934], [6.572, 4.59, 5.874], [0.334, 4.105, 5.886], [5.023, 8.887, 12.275], [7.97, 6.833, 15.638], [2.407, 8.218, 21.991], [0.644, 3.284, 23.806], [4.156, 7.104, 22.278], [5.901, 5.698, 21.792], [1.68, 9.55, 18.64], [2.182, 4.668, 19.084], [7.66, 0.478, 23.743], [5.886, 8.108, 19.56], [4.152, 3.288, 23.804], [0.65, 0.475, 23.749], [4.149, 1.853, 22.279], [7.023, 0.021, 15.431], [0.656, 7.101, 22.284], [2.845, 0.456, 19.488], [7.647, 3.287, 23.802], [7.128, 9.636, 19.468], [7.257, 4.484, 19.105], [0.528, 6.978, 20.126], [3.852, 4.888, 14.097], [9.398, 4.437, 23.379], [4.221, 6.854, 20.124], [5.306, 0.632, 16.186], [2.394, 0.441, 21.794], [3.849, 6.23, 16.041], [9.676, 3.78, 19.058], [5.998, 0.739, 19.651], [2.397, 4.436, 23.379], [2.312, 6.569, 19.468], [5.899, 2.969, 21.984], [7.996, 2.83, 18.051], [4.148, 5.728, 23.745], [0.645, 1.851, 22.277], [4.162, 8.536, 23.806], [8.345, 5.082, 14.772], [0.988, 1.547, 20.028], [5.9, 4.438, 23.373], [7.655, 8.537, 23.804], [5.906, 8.221, 21.982], [3.022, 3.249, 16.352], [2.152, 5.137, 15.802], [9.398, 5.697, 21.798], [1.004, 3.083, 18.764], [4.981, 7.323, 14.733], [9.408, 9.689, 23.375], [9.409, 8.219, 21.99], [3.03, 7.317, 17.65], [9.016, 6.54, 17.984], [7.527, 7.05, 20.233], [0.66, 8.534, 23.811], [0.791, 9.74, 15.953], [2.528, 9.199, 16.823], [8.825, 5.565, 19.646], [7.651, 1.853, 22.273], [5.908, 9.686, 23.374], [4.483, 9.66, 19.908], [2.691, 2.085, 18.0], [5.903, 0.444, 21.792], [7.646, 5.73, 23.751], [7.655, 7.104, 22.278], [4.152, 0.478, 23.747], [2.397, 2.965, 21.994], [9.404, 0.444, 21.787], [2.392, 5.693, 21.796], [3.993, 10.401, 17.58], [4.354, 4.618, 17.093], [8.111, 3.812, 16.302], [5.03, 5.793, 11.847], [0.65, 5.726, 23.756], [2.407, 9.686, 23.379], [7.56, 1.87, 20.11], [9.398, 2.971, 21.986], [0.583, 8.633, 14.218], [4.396, 2.175, 15.391], [9.108, 1.158, 17.632], [9.823, 1.579, 14.895], [6.198, 1.693, 17.801], [9.041, 0.028, 15.918], [4.276, 1.859, 20.162], [3.177, 1.333, 13.299], [1.658, 5.245, 13.833], [9.622, 9.922, 19.42], [4.976, 4.308, 19.667], [7.124, 8.234, 13.771], [2.444, 7.763, 15.219], [3.632, 8.41, 13.675], [1.817, 2.676, 14.657], [6.446, 7.529, 17.714], [9.244, 9.324, 14.248], [3.972, 9.981, 15.024], [9.972, 0.193, 11.455], [10.248, 4.186, 14.465]]}, "structure_after_r2SCAN": {"cell_angstrom": [10.5, 10.5, 29.0], "elements": "Si O Si O O O O O O Si O O Si O O O Si O O O Si O O O Si O O O O O Si O Si Si Si Si Si Si O O O O O Si Si O O O Si O O Si O Si Si O O Si O Si O O O O Si O O O O O Si O O O O Hf O O O O Hf O O Hf O Hf Hf O O O O O Hf O Hf O Hf O Hf Hf Hf O Hf O Hf O Hf O Hf O O Hf O O Hf O Hf O O O O O O Hf Hf Hf Hf O O O O Hf O O O O O O O O O Hf O O Sn O O O O Sn O Sr Sn Sr Sr Sr O Sn O O O O O O", "tags": "11010110011110111000000011111010111100011100100100101001100110111001000112222112122212121111211211121212221122211211221112111221122222221111221211111111111111111111", "positions_angstrom": [[0.4, 2.865, 15.042], [5.452, 0.857, 11.656], [9.562, 9.841, 6.476], [10.319, 8.02, 11.539], [8.583, 8.67, 5.868], [0.821, 3.124, 16.597], [10.033, 2.888, 11.632], [3.155, 3.699, 8.031], [9.185, 4.072, 5.771], [5.266, 4.801, 13.056], [4.1, 10.16, 9.926], [0.428, 6.75, 13.901], [7.895, 8.434, 9.572], [2.905, 9.26, 7.764], [3.618, 7.738, 10.001], [6.355, 2.97, 10.283], [2.962, 9.11, 9.397], [1.441, 1.63, 7.467], [7.373, 2.01, 5.951], [2.531, 6.176, 7.481], [7.741, 3.559, 6.402], [5.068, 5.57, 7.761], [2.299, 7.861, 5.54], [6.284, 1.317, 8.222], [8.188, 7.542, 16.95], [1.227, 3.164, 9.76], [9.338, 9.168, 9.46], [6.634, 4.938, 13.858], [2.12, 9.552, 12.938], [8.574, 0.166, 7.493], [5.365, 9.898, 10.918], [7.752, 3.458, 8.058], [3.738, 6.446, 11.044], [7.234, 2.354, 9.093], [6.285, 2.251, 11.734], [9.127, 1.609, 11.292], [7.122, 0.737, 6.966], [2.515, 6.272, 5.863], [0.587, 4.054, 7.487], [8.896, 8.994, 16.946], [7.778, 1.81, 12.229], [3.373, 5.331, 9.916], [2.121, 0.061, 5.563], [1.067, 1.28, 5.898], [9.398, 6.612, 11.427], [4.037, 5.784, 5.387], [10.129, 0.573, 5.564], [1.472, 9.444, 9.981], [3.575, 5.255, 8.315], [0.416, 9.106, 6.988], [10.288, 5.393, 10.758], [7.108, 8.424, 6.567], [8.66, 6.207, 12.768], [5.492, 5.781, 6.2], [1.964, 9.177, 6.438], [6.784, 9.439, 10.258], [2.846, 6.849, 12.35], [1.657, 3.068, 8.203], [7.347, 8.009, 8.126], [0.58, 3.975, 11.032], [8.165, 7.096, 10.432], [6.373, 9.893, 6.408], [1.777, 4.236, 12.077], [5.291, 3.199, 12.573], [10.472, 9.364, 10.61], [0.985, 2.749, 5.189], [1.237, 5.369, 5.315], [8.533, 1.662, 9.775], [6.233, 7.219, 5.934], [6.572, 4.59, 5.874], [0.334, 4.105, 5.886], [5.13, 8.867, 12.133], [8.107, 6.883, 15.453], [2.626, 8.281, 21.764], [0.863, 3.347, 23.579], [4.375, 7.167, 22.05], [6.121, 5.76, 21.565], [1.844, 9.633, 18.457], [2.358, 4.718, 18.862], [7.879, 0.54, 23.516], [6.091, 8.162, 19.367], [4.371, 3.351, 23.577], [0.87, 0.538, 23.521], [4.369, 1.916, 22.052], [7.163, 0.062, 15.236], [0.875, 7.164, 22.057], [3.039, 0.523, 19.3], [7.867, 3.35, 23.575], [7.322, 9.692, 19.234], [7.466, 4.559, 18.899], [0.722, 7.025, 19.904], [3.945, 4.938, 14.004], [9.617, 4.5, 23.152], [4.438, 6.9, 19.906], [5.457, 0.702, 16.003], [2.613, 0.504, 21.567], [3.992, 6.295, 15.905], [9.866, 3.836, 18.849], [6.197, 0.787, 19.439], [2.617, 4.499, 23.152], [2.514, 6.603, 19.29], [6.119, 3.032, 21.757], [8.178, 2.881, 17.881], [4.368, 5.791, 23.518], [0.865, 1.914, 22.05], [4.381, 8.599, 23.579], [8.463, 5.123, 14.628], [1.178, 1.608, 19.83], [6.12, 4.501, 23.146], [7.875, 8.6, 23.576], [6.126, 8.284, 21.755], [3.181, 3.326, 16.177], [2.266, 5.222, 15.71], [9.618, 5.76, 21.571], [1.183, 3.131, 18.568], [5.104, 7.374, 14.586], [9.628, 9.752, 23.148], [9.628, 8.282, 21.763], [3.216, 7.399, 17.494], [9.224, 6.59, 17.751], [7.76, 7.123, 20.004], [0.88, 8.596, 23.584], [0.938, 9.839, 15.77], [2.674, 9.273, 16.667], [9.051, 5.634, 19.428], [7.87, 1.916, 22.046], [6.128, 9.749, 23.147], [4.685, 9.719, 19.701], [2.869, 2.148, 17.795], [6.122, 0.507, 21.565], [7.866, 5.792, 23.524], [7.875, 7.167, 22.051], [4.372, 0.54, 23.52], [2.616, 3.028, 21.767], [9.624, 0.506, 21.56], [2.611, 5.756, 21.569], [4.16, 10.456, 17.389], [4.532, 4.671, 16.91], [8.258, 3.843, 16.123], [5.1, 5.813, 11.748], [0.869, 5.789, 23.529], [2.626, 9.749, 23.152], [7.762, 1.925, 19.882], [9.617, 3.034, 21.758], [0.712, 8.677, 14.091], [4.521, 2.223, 15.21], [9.279, 1.213, 17.417], [9.979, 1.628, 14.665], [6.369, 1.748, 17.591], [9.186, 0.094, 15.716], [4.476, 1.919, 19.935], [3.241, 1.351, 13.171], [1.748, 5.303, 13.756], [9.81, 9.977, 19.219], [5.2, 4.362, 19.453], [7.239, 8.29, 13.655], [2.56, 7.824, 15.083], [3.748, 8.465, 13.553], [1.953, 2.796, 14.471], [6.633, 7.581, 17.517], [9.382, 9.386, 14.059], [4.108, 10.05, 14.834], [10.023, 0.24, 11.397], [10.372, 4.251, 14.321]]}, "run_times": ["melt and quench of 2 cells with the learned potential PET-MAD, 64 runs (164 atoms): 2,154 to 6,388 s each on 4 vCPUs (AMD EPYC, Intel Xeon).", "r²SCAN relaxation, 127 runs (164 atoms): 113 to 1,072 s each on 16 vCPUs (AMD EPYC, Intel Xeon).", "HSE06 single point, 3 runs (164 atoms): 432 to 1,224 s each on 16 vCPUs (AMD EPYC, Intel Xeon)."]}